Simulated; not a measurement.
{"formula": "VRuAu", "space_group": "P4/nmm", "property": "magnetic ground state among collinear orders", "method": {"name": "r²SCAN", "program": "dft", "known_error": "On metals of V to Ni other than oxides and halides in our tests, it told rightly whether a magnet has a net moment or is an antiferromagnet in 82 of 96, made strong magnets' net moments 14% too large on average, and gave moments to 13 of 22 that have no magnetic order. Its competing phases and elements may have used any of our builds. Put on one zero, their energies agreed within 0.13 meV per atom in nine of ten, but about one magnetic run in fifty ended in another state."}, "notes": ["The values leave out spin–orbit coupling."], "values": {"magnetic_order": "none", "kind_of_order_is_decided_in_this_method": true, "net_moment_μB_per_formula_unit": 0.0}, "structure": {"origin_choice": 2, "cell": {"a": 2.955, "c": 10.193}, "sites": [["V", "2c", 0.25, 0.25, 0.0757], ["Ru", "2c", 0.25, 0.25, 0.7954], ["Au", "2c", 0.25, 0.25, 0.4018]], "relaxed_in": "r²SCAN", "starting_structure": "a calculated one from the Alexandria database"}, "ground_state": {"method": "r²SCAN", "program": "dft", "energy_above_hull_meV_per_atom": 76}, "notes_on_the_results": {"notes": ["No lower state came from starting with parallel or opposed spins."]}}